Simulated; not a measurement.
{"material": "amorphous SiO₂/largely crystalline HfO₂ with an oxide layer of Al", "family": "dipole layers between amorphous silica and largely crystalline hafnia", "design": {"dopant": "Al", "codopant": null, "share": 50}, "added_cations_1e14_per_cm2": {"Al": 7.26}, "method": "Learned potentials made this structure. NEP89 quenched the two films, and PET-MAD relaxed them, and then, with every mass set to 25 u, melted the middle of the stack at 5000 K, held it at 3200 K for 4.5 ps, cooled it to 1400 K in 9 ps and then to 100 K, and relaxed it. r²SCAN at 500 eV (PAW, Γ point, dipole correction) then relaxed it for up to 12 steps, towards 0.12 eV/Å. Atoms tagged 0 stayed where the potentials put them, and those tagged 2 moved as one body. The undoped stacks' and crystalline oxides' values were calculated beforehand in the DFT code, with the same PAW files. A threshold shift is the vacuum step of a blank, which is the same stack with a layer of HfO₂, less this stack's.", "check_against_measurements": "This method missed its check: for six elements, differences between mean shifts were 0.32 V off, where 0.25 was allowed and predicting no change gives 0.44. That supports a large change's direction, and not its size. The other quantities are unchecked. Measured with Al alone, in other stacks: +40 mV for each 10¹⁴/cm² (Suarez-Segovia et al., IEEE Electron Device Letters), and +0.12 V for 0.56 nm of its oxide (Zheng et al., IEEE Transactions on Electron Devices, 2022).", "limits": "There is no silicon channel, gate metal or fixed charge, and the layer was put at the interface by hand. The potentials have no explicit long-range electrostatics. PET-MAD's energies favour large dipoles more than r²SCAN's do, so it probably exaggerates differences between layers. The slab's free faces can set its gap. The melt's height is fixed by an assumed volume for each oxide, which the added thickness mostly repeats.", "note": "This is one small glass. Its step scatters from glass to glass by 0.6 to 1.2 V, depending on the layer, so only the mean of many is a prediction. A state's shares are as the DFT code divides it among the atoms, and another division would give other shares.", "zero_of_the_shifts": "The blank only adds HfO₂ to HfO₂, which should shift nothing, yet its vacuum step lies 0.26 ± 0.05 V from that of the stack with no layer, for an unknown cause. So the zero of these shifts is unsure by about that much, and those from the blank were mostly more negative than the measured ones.", "threshold_shift_of_all_cells_V": {"mean": 0.183, "standard_error": 0.08, "cells": 128, "mean_from_the_stack_with_no_layer": 0.448}, "r2SCAN": {"vacuum_step_hafnia_less_silica_eV": -0.76, "slab_gap_eV": 4.559, "highest_filled_state_shares": {"O": 0.94, "Si": 0.0, "Hf": 0.04, "Al": 0.02}, "lowest_empty_state_shares": {"O": 0.4, "Si": 0.0, "Hf": 0.6, "Al": 0.0}, "threshold_shift_V": -0.866, "largest_force_left_eV_per_angstrom": 0.024, "dopants": {"Al": {"effective_coordination_number": 4.21, "oxygen_bond_angstrom": 1.798, "share_of_its_oxygens_on_Si": 0.38, "share_of_its_oxygens_on_Hf": 0.58}}, "Si_O_Si_bridges": 41, "oxygens_on_one_Si": 14, "O_O_bonds": 0}, "structure_from_the_learned_potentials": {"cell_angstrom": [10.5, 10.5, 28.0], "elements": "O Si O O O O O O O O O O O Si Si Si O O Si Si O O O O Si Si O Si Si O Si O Si O O O O Si O Si Si O O O Si O O O O O Si O O O O O O O Si O Si O Si O O Si Si Si Si O O O O Hf O O O Hf O O O Hf O O Hf O O Hf Hf O O Hf O O O O Hf O O O O Hf Hf O Hf O Hf Hf O Hf O O O Hf O O Hf O O Hf O O O Hf Hf O Hf O O O O Hf Hf O O Hf O O O O O Hf O O O O O O O O Al Al Al O Al O Al O O O Al O Al Al", "tags": "10011000111011110011001000001110011011000111110101101001111000011100110012112122211122112221111112212122222121121222112122112111221221122111222111111111111111111111", "positions_angstrom": [[9.279, 7.933, 12.799], [8.002, 7.991, 5.915], [7.133, 3.147, 7.286], [7.89, 6.566, 9.334], [2.922, 6.27, 11.047], [8.863, 3.274, 5.378], [6.727, 7.056, 5.528], [1.797, 2.548, 8.365], [1.019, 6.224, 12.922], [5.675, 2.222, 17.122], [6.162, 6.328, 14.66], [3.029, 1.208, 6.451], [9.73, 10.234, 11.881], [5.705, 9.594, 11.886], [0.043, 4.588, 11.149], [2.752, 7.963, 14.66], [7.755, 9.486, 5.254], [6.931, 1.698, 5.029], [4.763, 5.517, 14.626], [2.878, 9.924, 12.213], [6.109, 5.636, 7.661], [7.339, 0.576, 7.39], [6.812, 4.419, 10.015], [2.779, 5.827, 8.267], [5.842, 5.8, 6.074], [6.678, 1.872, 8.156], [9.803, 2.257, 7.834], [6.895, 0.259, 5.831], [3.895, 9.325, 9.536], [1.201, 3.773, 11.872], [1.44, 6.743, 11.462], [10.271, 7.116, 8.046], [10.006, 3.238, 6.516], [1.725, 0.515, 12.537], [6.841, 0.228, 11.753], [5.298, 10.439, 5.833], [3.502, 6.536, 14.636], [6.565, 1.729, 11.272], [10.113, 4.796, 6.961], [2.876, 5.554, 6.667], [8.895, 7.682, 8.705], [7.155, 1.894, 9.717], [5.069, 2.237, 11.406], [5.286, 9.178, 10.36], [9.828, 8.702, 11.448], [10.181, 1.955, 12.929], [8.03, 8.326, 7.5], [5.104, 6.354, 9.791], [1.516, 6.285, 6.082], [6.336, 8.38, 12.686], [0.302, 0.904, 11.858], [4.183, 9.732, 7.999], [7.686, 2.63, 12.12], [0.881, 2.665, 5.866], [4.234, 6.1, 5.944], [9.146, 8.619, 9.991], [2.649, 8.58, 13.117], [2.907, 10.079, 10.577], [3.52, 6.501, 9.551], [3.01, 3.944, 6.474], [10.464, 6.344, 6.622], [6.355, 4.455, 5.259], [4.367, 0.51, 7.037], [0.5, 5.923, 10.398], [0.456, 1.32, 10.286], [6.493, 5.758, 9.212], [2.219, 2.569, 6.785], [7.271, 3.165, 5.673], [0.316, 2.396, 9.1], [3.09, 7.996, 9.237], [9.401, 7.14, 5.616], [5.075, 1.674, 7.939], [1.156, 7.733, 15.112], [9.233, 10.274, 22.543], [10.084, 3.705, 14.549], [0.504, 2.226, 19.368], [5.732, 8.811, 21.149], [9.21, 6.107, 18.791], [2.233, 1.034, 20.963], [2.234, 3.559, 21.151], [7.483, 1.068, 22.918], [7.447, 7.634, 14.132], [2.244, 7.728, 17.488], [9.618, 4.945, 17.032], [7.482, 7.692, 21.439], [3.981, 6.318, 22.91], [5.888, 7.321, 17.305], [4.206, 2.779, 13.178], [2.233, 10.276, 22.544], [3.984, 9.126, 22.97], [9.231, 1.028, 20.96], [5.662, 1.005, 18.761], [7.457, 1.789, 19.306], [2.152, 4.794, 17.286], [3.693, 10.269, 18.487], [9.1, 7.603, 17.362], [0.502, 3.571, 17.707], [3.983, 1.068, 22.914], [2.233, 8.809, 21.152], [7.619, 3.7, 14.964], [5.734, 6.285, 20.958], [2.187, 6.201, 18.823], [3.983, 2.443, 21.444], [9.233, 3.554, 21.154], [5.733, 5.027, 22.54], [7.48, 3.878, 22.969], [3.981, 7.694, 21.441], [3.838, 3.554, 17.407], [7.482, 9.126, 22.966], [4.228, 8.584, 17.521], [4.0, 2.224, 19.256], [0.484, 3.875, 22.969], [7.49, 7.605, 19.311], [5.734, 10.277, 22.543], [9.234, 8.805, 21.151], [0.48, 6.316, 22.919], [9.289, 1.027, 18.762], [4.199, 4.935, 18.782], [9.236, 6.278, 20.958], [2.177, 0.953, 18.853], [2.227, 6.282, 20.96], [3.983, 3.877, 22.969], [2.463, 2.786, 14.089], [0.367, 8.606, 17.181], [0.482, 7.689, 21.444], [0.61, 10.234, 18.428], [5.884, 6.089, 18.9], [4.014, 7.448, 19.303], [0.483, 9.125, 22.971], [7.482, 6.319, 22.91], [9.569, 2.196, 17.256], [2.232, 5.026, 22.542], [7.482, 2.441, 21.444], [0.458, 7.442, 19.251], [7.498, 5.021, 18.796], [0.483, 2.44, 21.443], [5.733, 3.56, 21.149], [0.892, 8.273, 11.27], [5.999, 9.706, 17.956], [0.44, 4.925, 19.186], [5.735, 1.034, 20.962], [9.233, 5.026, 22.543], [0.481, 1.066, 22.915], [8.427, 10.124, 17.641], [9.142, 4.79, 11.921], [3.594, 8.938, 15.631], [10.236, 9.776, 15.715], [5.385, 1.972, 14.4], [9.041, 6.362, 14.708], [4.701, 4.509, 15.903], [8.156, 3.831, 10.863], [6.574, 2.363, 15.566], [8.963, 4.761, 15.438], [7.497, 8.942, 15.587], [10.456, 7.1, 13.962], [2.187, 2.263, 17.33], [8.623, 10.34, 15.845], [8.006, 1.26, 14.985], [9.927, 3.598, 9.917], [4.41, 10.298, 12.625], [8.689, 2.56, 13.874], [4.713, 4.642, 13.274], [7.399, 8.527, 17.621], [0.928, 3.219, 13.522]]}, "structure_after_r2SCAN": {"cell_angstrom": [10.5, 10.5, 28.0], "elements": "O Si O O O O O O O O O O O Si Si Si O O Si Si O O O O Si Si O Si Si O Si O Si O O O O Si O Si Si O O O Si O O O O O Si O O O O O O O Si O Si O Si O O Si Si Si Si O O O O Hf O O O Hf O O O Hf O O Hf O O Hf Hf O O Hf O O O O Hf O O O O Hf Hf O Hf O Hf Hf O Hf O O O Hf O O Hf O O Hf O O O Hf Hf O Hf O O O O Hf Hf O O Hf O O O O O Hf O O O O O O O O Al Al Al O Al O Al O O O Al O Al Al", "tags": "10011000111011110011001000001110011011000111110101101001111000011100110012112122211122112221111112212122222121121222112122112111221221122111222111111111111111111111", "positions_angstrom": [[9.342, 7.978, 12.717], [8.002, 7.991, 5.915], [7.133, 3.147, 7.286], [7.898, 6.577, 9.347], [2.936, 6.251, 11.029], [8.863, 3.274, 5.378], [6.727, 7.056, 5.528], [1.797, 2.548, 8.365], [1.037, 6.259, 12.853], [5.773, 2.413, 16.949], [6.247, 6.434, 14.54], [3.029, 1.208, 6.451], [9.82, 10.269, 11.869], [5.789, 9.616, 11.827], [0.102, 4.612, 11.112], [2.835, 8.059, 14.542], [7.755, 9.486, 5.254], [6.931, 1.698, 5.029], [4.854, 5.632, 14.442], [2.965, 9.993, 12.159], [6.109, 5.636, 7.661], [7.339, 0.576, 7.39], [6.871, 4.393, 9.959], [2.779, 5.827, 8.267], [5.842, 5.8, 6.074], [6.678, 1.872, 8.156], [9.803, 2.257, 7.834], [6.895, 0.259, 5.831], [3.945, 9.328, 9.528], [1.282, 3.8, 11.799], [1.462, 6.774, 11.396], [10.271, 7.116, 8.046], [10.006, 3.238, 6.516], [1.828, 0.598, 12.493], [6.918, 0.259, 11.735], [5.298, 10.439, 5.833], [3.58, 6.633, 14.499], [6.623, 1.751, 11.244], [10.113, 4.796, 6.961], [2.876, 5.554, 6.667], [8.895, 7.682, 8.705], [7.201, 1.877, 9.688], [5.121, 2.256, 11.32], [5.361, 9.22, 10.3], [9.882, 8.754, 11.38], [10.272, 2.021, 12.889], [8.03, 8.326, 7.5], [5.131, 6.311, 9.809], [1.516, 6.285, 6.082], [6.429, 8.374, 12.562], [0.382, 0.946, 11.843], [4.183, 9.732, 7.999], [7.759, 2.66, 12.058], [0.881, 2.665, 5.866], [4.234, 6.1, 5.944], [9.151, 8.672, 9.95], [2.69, 8.622, 12.985], [2.961, 10.124, 10.528], [3.555, 6.475, 9.55], [3.01, 3.944, 6.474], [10.464, 6.344, 6.622], [6.355, 4.455, 5.259], [4.367, 0.51, 7.037], [0.531, 5.936, 10.334], [0.488, 1.325, 10.26], [6.516, 5.745, 9.205], [2.219, 2.569, 6.785], [7.271, 3.165, 5.673], [0.325, 2.398, 9.088], [3.163, 7.983, 9.257], [9.401, 7.14, 5.616], [5.075, 1.674, 7.939], [1.245, 7.839, 15.003], [9.372, 10.529, 22.35], [10.182, 3.824, 14.457], [0.637, 2.471, 19.177], [5.872, 9.065, 20.957], [9.342, 6.333, 18.617], [2.372, 1.288, 20.77], [2.373, 3.814, 20.959], [7.622, 1.322, 22.726], [7.543, 7.736, 14.05], [2.386, 7.952, 17.322], [9.724, 5.138, 16.895], [7.621, 7.947, 21.247], [4.12, 6.573, 22.718], [6.022, 7.551, 17.111], [4.274, 2.916, 13.06], [2.372, 10.53, 22.352], [4.123, 9.381, 22.778], [9.37, 1.283, 20.767], [5.793, 1.227, 18.591], [7.59, 2.02, 19.102], [2.287, 5.016, 17.106], [3.827, 10.52, 18.257], [9.235, 7.816, 17.186], [0.644, 3.798, 17.534], [4.122, 1.323, 22.722], [2.372, 9.064, 20.96], [7.706, 3.839, 14.818], [5.873, 6.54, 20.765], [2.33, 6.428, 18.638], [4.122, 2.698, 21.251], [9.372, 3.808, 20.962], [5.872, 5.282, 22.347], [7.619, 4.133, 22.777], [4.12, 7.949, 21.249], [3.95, 3.752, 17.249], [7.621, 9.381, 22.774], [4.37, 8.82, 17.336], [4.128, 2.466, 19.074], [0.623, 4.13, 22.777], [7.619, 7.846, 19.122], [5.873, 10.532, 22.35], [9.374, 9.06, 20.959], [0.619, 6.571, 22.727], [9.42, 1.266, 18.565], [4.336, 5.186, 18.572], [9.375, 6.532, 20.766], [2.307, 1.18, 18.673], [2.366, 6.537, 20.768], [4.123, 4.132, 22.776], [2.569, 2.905, 14.034], [0.498, 8.826, 17.029], [0.622, 7.943, 21.252], [0.746, 10.474, 18.242], [6.017, 6.332, 18.719], [4.16, 7.704, 19.108], [0.623, 9.38, 22.778], [7.621, 6.574, 22.718], [9.712, 2.419, 17.058], [2.372, 5.281, 22.35], [7.621, 2.696, 21.252], [0.589, 7.691, 19.059], [7.623, 5.259, 18.631], [0.622, 2.695, 21.251], [5.872, 3.815, 20.956], [0.928, 8.298, 11.155], [6.142, 9.935, 17.784], [0.591, 5.171, 19.008], [5.875, 1.289, 20.77], [9.372, 5.28, 22.35], [0.62, 1.32, 22.722], [8.581, 10.328, 17.468], [9.202, 4.806, 11.886], [3.703, 9.082, 15.433], [10.367, 9.955, 15.525], [5.498, 2.098, 14.216], [9.107, 6.465, 14.625], [4.799, 4.59, 15.68], [8.226, 3.855, 10.812], [6.655, 2.511, 15.405], [9.044, 4.867, 15.333], [7.614, 9.111, 15.44], [10.526, 7.182, 13.897], [2.313, 2.472, 17.145], [8.748, 10.498, 15.675], [8.086, 1.406, 14.857], [9.96, 3.607, 9.896], [4.501, 10.314, 12.572], [8.779, 2.689, 13.768], [4.8, 4.779, 13.072], [7.529, 8.745, 17.445], [1.025, 3.286, 13.47]]}, "run_times": ["melt and quench of 2 cells with the learned potential PET-MAD, 64 runs (164 atoms): 2,243 to 5,578 s each on 4 vCPUs (AMD EPYC, Intel Xeon).", "r²SCAN relaxation, 128 runs (164 atoms): 92 to 671 s each on 16 vCPUs (AMD EPYC, Intel Xeon).", "HSE06 single point, 4 runs (164 atoms): 344 to 856 s each on 16 vCPUs (AMD EPYC, Intel Xeon)."]}